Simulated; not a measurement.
{"formula": "Au4ZnSn", "space_group": "P2/m", "property": "plasma frequency and Fermi velocity", "method": {"name": "r²SCAN", "program": "The DFT code and BoltzTraP2 26.3.1", "known_error": "In our tests on 28 metals, its plasma frequencies missed the measured ones by 13% in the median and were mostly too high, most of all in the magnets Fe and FeSn, at 1.7 and 2.6 times the measured."}, "notes": ["BoltzTraP2 interpolated the bands from 3731 irreducible k-points. The sums over the Fermi surface are at 300 K, without spin–orbit coupling. The plasma frequency is Drude's, unscreened. All electrons are taken to have one mean free path λ, which isn't calculated. Correlations that make electrons heavier are left out."], "values": {"plasma_frequency_eV": 6.97, "rms_fermi_velocity_1e5_m_per_s": 11.1, "resistivity_times_mean_free_path_1e-16_ohm_m2": 11.9, "lowest_plasma_frequency_eV": 6.73, "highest_plasma_frequency_eV": 7.2, "resistivity_times_mean_free_path_along_best_axis_1e-16_ohm_m2": 11.4, "resistivity_times_mean_free_path_along_worst_axis_1e-16_ohm_m2": 12.5}, "structure": {"cell": {"a": 3.661, "b": 3.573, "c": 8.433, "beta": 92.4}, "sites": [["Au", "2m", 0.0309, 0, 0.68], ["Au", "2n", 0.4504, 0.5, 0.1578], ["Zn", "1a", 0, 0, 0], ["Sn", "1h", 0.5, 0.5, 0.5]], "relaxed_in": "r²SCAN", "starting_structure": "a calculated one from the Alexandria database"}, "ground_state": {"method": "r²SCAN", "program": "dft", "energy_above_hull_meV_per_atom": 75, "magnetic_order": "none"}, "notes_on_the_results": {"notes": ["The plasma frequency is 7.20 eV at 19° from c, 6.95 at 19° from the normal to the bc plane and 6.73 along b, with a root mean square of 6.97. On their own k-mesh, these sums have 0.28 states per eV and atom at the Fermi level.", "The resistivity times λ is 11.4 × 10⁻¹⁶ Ω m² at 20° from [10−1], 11.8 at 23° from [101] and 12.5 along b, with a harmonic mean of 11.9."]}, "run_times": {"this_property": ["r²SCAN single point with band energies (6 atoms, 432 k-points, bands at 185 k-points): 15 s on 4 vCPUs (AMD EPYC).", "r²SCAN single point with band energies, 8 runs (6 atoms, 432 k-points): from 7 s (bands at 320 k-points) to 10 s (bands at 1,244 k-points) on 16 vCPUs (AMD EPYC), summing to 67 s.", "BoltzTraP2, band interpolation and Boltzmann transport, 3 runs (6 atoms, 4 bands): from 9 s (185 irreducible k-points) to 13 s (1,377 irreducible k-points) on 4 vCPUs (AMD EPYC), summing to 31 s.", "BoltzTraP2, band interpolation and Boltzmann transport (6 atoms, 4 bands, 3,731 irreducible k-points): 48 s on 32 vCPUs (AMD EPYC).", "Together these used 47 vCPU-minutes."]}}